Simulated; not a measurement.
{"formula": "Ba2SnBi4", "space_group": "I4/mmm", "property": "orbital make-up of the electronic states", "method": {"name": "r²SCAN+rVV10, with Löwdin's projections of the states", "program": "our DFT code", "known_error": "In our tests on 61 crystals, our DFT code and VASP agreed within 0.05 eV on a centre and 1 point on a share nine times in ten, but another choice of orbitals often changes a share by 10 to 60% of itself, and typically moves a centre by 0.1 eV, or by 0.3 for an early metal's d and 0.7 for a metal's p."}, "notes": ["Our DFT code projects the states on free atoms' orbitals, made orthogonal by Löwdin's method, and our own script averages over energy, so counts and shares are approximate.", "A shell's centre is the mean energy of the middle 80% of its filled states, over all its element's atoms, and its marks are the means around their 10% and 90% points. Its count includes its share of the bonds, so a formally empty shell has one too.", "Energies are from the Fermi level, and states are counted down to −17 eV. A shell may have gaps between its marks, so its centre is a mean and needn't be a level. Weight in a distant band can pull a mark far out, and the centre too.", "Densities of states are of both spins, and are converged to about 5%, except beside narrow peaks and in dips. Those at the Fermi level are averaged over about 0.1 eV, so beside a steep edge they take in its tail.", "The rest of the states lies in shells that aren't named, such as most elements' outer s, or in no orbital, as between the atoms. Most metals' empty p shells aren't projected on, so their neighbours' counts and shares take in part of that weight.", "The empty d shell of Ba is projected on for the shares, and not for the counts.", "The d shell of Ba is wide enough to take in part of the neighbours' states, so its weight at the Fermi level can be too high.", "These states are calculated without spin–orbit coupling, which would split Ba 5p, Bi 6p and Sn 5p."], "structure": {"cell": {"a": 6.895, "c": 10.693}, "sites": [["Ba", "4c", 0, 0.5, 0], ["Sn", "2a", 0, 0, 0], ["Bi", "8f", 0.25, 0.25, 0.25]], "relaxed_in": "r²SCAN+rVV10", "starting_structure": "a calculated one from the Alexandria database"}, "values": {"filled_shells": {"Ba 5p": {"electrons_per_atom": 6.0, "centre_eV": -13.71, "lower_mark_eV": -13.9, "upper_mark_eV": -12.9}, "Sn 5s": {"electrons_per_atom": 1.8, "centre_eV": -6.92, "lower_mark_eV": -8.0, "upper_mark_eV": -3.3}, "Sn 5p": {"electrons_per_atom": 2.6, "centre_eV": -2.19, "lower_mark_eV": null, "upper_mark_eV": -0.4}, "Bi 6s": {"electrons_per_atom": 1.9, "centre_eV": -10.57, "lower_mark_eV": -11.9, "upper_mark_eV": -7.8}, "Bi 6p": {"electrons_per_atom": 3.6, "centre_eV": -2.09, "lower_mark_eV": -5.1, "upper_mark_eV": -0.6}}, "states_at_the_fermi_level_per_eV_per_atom": 0.51, "mean_states_per_eV_per_atom_in_ranges_from_the_fermi_level": {"−1.5 to 0 eV": 0.56, "−0.3 to 0 eV": 0.53, "0 to 0.3 eV": 0.52, "0 to 1.5 eV": 0.51}, "shares_at_the_fermi_level_percent": {"Bi 6p": 55, "Sn 5p": 21, "Ba 5d": 16, "Bi 6s": 4, "Sn 5s": 1, "the rest": 4}, "states_at_the_fermi_level_per_eV_per_atom_of_its_element": {"Ba 5d": 0.28, "Sn 5s": 0.046, "Sn 5p": 0.74, "Bi 6s": 0.035, "Bi 6p": 0.48}}, "ground_state": {"method": "r²SCAN+rVV10", "program": "our DFT code", "energy_above_hull_meV_per_atom": 131, "magnetic_order": "none"}, "notes_on_the_results": {"notes": ["Part of Sn 5p lies far down, among the s bands, which pull its lower mark down to −7.4 eV, so that isn't given as a value.", "Within 1.5 eV of the Fermi level the density of states, per eV and atom and averaged over about 0.1 eV, is highest (0.79) at the lower end of that range. Within 1.5 eV of the Fermi level it is lowest (0.39) at −0.65 eV."]}, "run_times": {"this_property": ["Our DFT code, r²SCAN+rVV10 single point with density of states, 2 runs (7 atoms, 7×7×7 k-mesh, 12×12×12 k-mesh for the density of states): 16 to 47 s each on 16 vCPUs.", "Of these, the runs added for the analysis of the shells (methods run: r²SCAN+rVV10) used 13 vCPU-minutes.", "Of these, the runs added for the analysis of the Fermi level (methods run: r²SCAN+rVV10) used 4.3 vCPU-minutes.", "A calculation may also rest on runs that weren't added for it."]}}